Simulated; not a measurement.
{"formula": "CsSb2F7", "space_group": "C2/c", "property": "band gap", "method": {"name": "HSE06, without phonons or spin–orbit coupling, but for the values that name the coupling", "program": "dft", "known_error": "In our tests on ten ionic halides to which it gave 4 to 6 eV, HSE06 was 1.1 to 2.6 eV narrower than the measured band gap."}, "notes": ["The change that spin–orbit coupling makes to the gap is from HSE06 made self-consistent with it.", "Coordinates of k are in the reciprocal axes of the conventional cell."], "values": {"band_gap_eV": 5.65, "gap_type": "indirect", "valence_top_at": "zone-boundary point k = (1, 0, 0)", "conduction_bottom_at": "Γ", "least_direct_gap_eV": 5.7, "least_direct_gap_at": "Γ", "band_gap_with_spin_orbit_eV": 5.62, "least_direct_gap_with_spin_orbit_eV": 5.67}, "structure": {"cell": {"a": 19.306, "b": 6.877, "c": 5.516, "beta": 90.44}, "sites": [["Cs", "4c", 0.25, 0.25, 0], ["Sb", "8f", 0.0814, 0.2324, 0.5332], ["F", "4e", 0, 0.9203, 0.25], ["F", "8f", 0.0814, 0.3799, 0.8369], ["F", "8f", 0.1316, 0.0198, 0.6961], ["F", "8f", 0.1777, 0.3317, 0.4955]], "relaxed_in": "r²SCAN", "starting_structure": "a measured one from the Crystallography Open Database"}, "ground_state": {"method": "r²SCAN", "program": "dft", "energy_above_hull_meV_per_atom": 0, "band_gap_eV": 4.84, "band_gap_with_spin_orbit_eV": 4.81, "magnetic_order": "none"}, "run_times": {"this_property": ["HSE06 single point with band energies, 2 runs (20 atoms): 21 s (15 k-points, bands at 1 k-point) and 28 s (18 k-points, bands at 5 k-points) on 16 vCPUs (AMD EPYC).", "HSE06+SOC single point with band energies (20 atoms, 15 k-points, bands at 1 k-point): 83 s on 32 vCPUs (AMD EPYC).", "Together these used 57 vCPU-minutes."]}}